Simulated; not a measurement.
{"step": "C2H5* → C2H4* + H*", "face": "Rh(111)", "about": "Part of a network of reactions for the thermal atomic layer deposition of Rh on itself. The slab was cut from the crystal at rev-vdW-DF2's lattice (a = 3.811 Å), and is 6.6 Å thick, with its lowest 50% of atoms held. In rev-vdW-DF2's tests of this slab with Cl, CO and an adatom, a finer k-mesh than the energies' moved an energy of adsorption by up to 0.01 eV (0.6%), a wider cell (where the site was the same) by 0.04 eV (2.1%), and more held layers by 0.06 eV (3.0%), where the percentages are of those energies' mean size. The clean slab has no moment in rev-vdW-DF2, but r²SCAN+rVV10 has a magnetic state that is 3 meV an atom lower, which isn't used.", "method": "Plane-wave PAW DFT in our DFT code. rev-vdW-DF2 made the structures and vibrations, from starts that learned potentials proposed, and r²SCAN+rVV10, optB88-vdW and RPBE are single points on those structures. optB88-vdW is close kin to rev-vdW-DF2, so their agreement shows little, and RPBE has no dispersion, so it binds large fragments too weakly. A star marks what is adsorbed. Each fragment is alone in its cell on a clean face, where a film that grows is crowded and rough. Energies are electronic, with no zero-point energy unless they say so. The slab is Rh64, with its lowest 32 atoms held, in a cell of 1.01 nm² by 22.5 Å, with a dipole correction. Its k-mesh is 2×2 shifted for structures and 3×3 shifted for energies, which are extrapolated from a Gaussian smearing of 0.2 eV. Each energy had a search for lower electronic states. rev-vdW-DF2's also tested for a magnet, and the other methods have spin only where it found one. Wavenumbers are with the slab held still, so by the reduced mass the stretch of a bond to one of its atoms is too low, by up to about half where that atom is much the lighter. Reactants and products are each at their lowest found, and apart, from runs that aren't among those timed here. Atoms count as bonded within 1.22 times the sum of their covalent radii plus 0.1 Å, and hollows of different stacking aren't told apart.", "search": "The learned potential PET-MAD began 18 scans and 40 guesses with the bonds half made, and refined the lowest, which it also tried at 24 other places. Another learned potential climbed from 32 copies of the lowest tops. DFT tried 4 of the lowest paths, and a lower one may exist. Moves between sites and conformers are taken to be faster than the step. One calculator jumped between all these structures, which is the likely cause of any warning on its trajectory's energy.", "known_errors": ["Against 15 barriers of small molecules on Ru, Rh, Ir and NiAl, derived from measurements (three are those of functionals that match molecular beams, one of them RPBE), the mean absolute error was 0.41 eV (46% of the mean size) in rev-vdW-DF2, 0.50 (55%) in r²SCAN+rVV10, 0.35 (39%) in optB88-vdW and 0.16 (18%) in RPBE. On average rev-vdW-DF2 put the 7 from the gas 0.56 eV (77%) too low, the 5 splittings on the surface 0.29 eV (31%) too low and the 3 recombinations 0.28 eV (22%) too high. In rev-vdW-DF2, 29 differences between them of over 0.2 eV (0.87 on average) were 58% off, and 86% had the right sign. So rev-vdW-DF2 missed our pass mark (0.2 eV and 25%, with differences under 50% off and 85% right in sign). RPBE met it. Trends between faces are barely tested. No measured case had a halogen, a precursor or a large ligand, or was on Mo or a silicide.", "A random 162 steps were searched again on PET-MAD alone, about three times as hard and from another seed. In rev-vdW-DF2 its top was over 0.1 eV lower (about 14% of a typical barrier) in 24, and that much higher in 11. Only 10 of the lower ones were converged saddles that lead to the products, and those were at most 0.5 eV lower.", "As a test of the program alone, VASP made r²SCAN+rVV10 single points on the same structures for 1099 steps of smaller fragments without spin. Its barriers differed from our DFT code's by a mean 0.004 eV (0.6% of their mean size), and by at most 0.03."], "outcome": "The top is a saddle that was converged on DFT's forces, with a negative curvature along its mode. DFT relaxations from its two sides gave the structures before and after it. Those could stop at 0.05 eV/Å, so either may be a shelf and no true minimum.", "top_above_the_reactants_eV": {"rev-vdW-DF2": 0.36, "r²SCAN+rVV10": 0.32, "optB88-vdW": 0.48, "RPBE": 0.51, "range": "0.19 eV, 46% of their mean size (0.16 eV without RPBE)"}, "reaction_energy_eV": {"rev-vdW-DF2": -0.37, "r²SCAN+rVV10": -0.46, "optB88-vdW": -0.28, "RPBE": -0.21, "range": "0.25 eV, 76% of their mean size (0.18 eV without RPBE)", "signs": "agree"}, "rates": {"about": "By transition-state theory, at kT/h over the highest in free energy of the top and the two sides, with no tunnelling, diffusion or count of equivalent paths. Where two fragments meet, a constant is per site, and is to be multiplied by both coverages. The adsorbate's atoms vibrate harmonically on a rigid slab, with imaginary modes and those under 50 cm⁻¹ raised to that, which understates the entropy of what is loosely bound.", "°C": [200, 300, 400], "forward": {"rev-vdW-DF2_zero_point_change_to_the_top_eV": -0.11, "rev-vdW-DF2_prefactor_over_the_top_at_300_°C_per_s": "2.0e+12", "log10_rate_constant_per_s": {"rev-vdW-DF2": [9.6, 10.1, 10.5], "r²SCAN+rVV10": [10.0, 10.5, 10.8], "optB88-vdW": [8.4, 9.1, 9.6], "RPBE": [8.0, 8.8, 9.4], "range": [2.0, 1.7, 1.4], "range_without_RPBE": [1.6, 1.4, 1.2]}}, "backward": {"rev-vdW-DF2_zero_point_change_to_the_top_eV": -0.01, "rev-vdW-DF2_prefactor_over_the_top_at_300_°C_per_s": "5.9e+12", "log10_rate_constant_per_s": {"rev-vdW-DF2": [5.0, 6.4, 7.4], "r²SCAN+rVV10": [4.5, 6.0, 7.0], "optB88-vdW": [4.7, 6.2, 7.2], "RPBE": [5.2, 6.5, 7.5], "range": [0.7, 0.5, 0.5], "range_without_RPBE": [0.5, 0.4, 0.4]}}}, "in_rev-vdW-DF2": {"apart": {"C2H5*": "C to 1 Rh", "C2H4*": "C to 1 Rh (×2)", "H*": "H to 3 Rh"}, "along_the_path": {"before": {"eV_against_the_top_on_the_structures_mesh": -0.26, "parting_C4–H7_Å": 1.12, "bonded": "C to 2 Rh; H to 1 Rh"}, "top": {"eV_against_the_top_on_the_structures_mesh": 0.0, "parting_C4–H7_Å": 1.33, "bonded": "C to 1 Rh (×2); H to 1 Rh"}, "after": {"eV_against_the_top_on_the_structures_mesh": -0.59, "parting_C4–H7_Å": 2.52, "bonded": "C to 2 Rh; C to 1 Rh; H to 3 Rh"}}, "at_the_top": {"bonds_to_the_slab_Å": {"C1–Rh(s)": [2.13], "C4–Rh(s)": [2.26], "H7–Rh(s)": [1.76]}, "own_bonds_Å": {"C1–H2": 1.1, "C1–H3": 1.1, "C1–C4": 1.47, "C4–H5": 1.1, "C4–H6": 1.1, "C4–H7": 1.33}, "bader_charge_e": 0.01, "bader_charges_e": {"C1": -0.12, "H2": 0.04, "H3": 0.04, "C4": -0.08, "H5": 0.06, "H6": 0.06, "H7": 0.0}, "work_function_eV": {"clean": 5.43, "with_it": 4.68}, "d_band_centre_of_the_bonded_atoms_when_clean_eV": -1.77, "largest_move_of_a_slab_atom_Å": 0.27, "wavenumbers_cm-1": "330i 88 100 102 302 365 645 690 853 990 1031 1068 1172 1210 1383 1412 1541 2947 2988 3012 3069", "structure_Å": "C1 0.00 0.00 2.13; H2 -0.03 1.07 2.35; H3 -0.95 -0.51 2.35; C4 1.23 -0.71 2.48; H5 2.01 -0.10 2.96; H6 1.09 -1.69 2.96; H7 1.99 -1.15 1.48; Rh(s) 0.89 -0.52 0.26"}}, "run_times": ["a search for a fragment's poses with the learned potential PET-MAD (71 atoms): 127 s on 16 vCPUs (AMD EPYC).", "a search for a step's saddles with the learned potential PET-MAD (71 atoms): 903 s on 16 vCPUs (AMD EPYC).", "rev-vdW-DF2 search for a saddle and its ends in our DFT code, with the learned potential PET-MAD choosing the steps, 2 runs (71 atoms): 285 to 1,363 s each on 16 vCPUs (AMD EPYC).", "rev-vdW-DF2 relaxation of a slab in our DFT code (64 atoms): 27 s on 16 vCPUs (AMD EPYC).", "rev-vdW-DF2 single point on a slab in our DFT code, with a search for lower electronic states, 3 runs (64 to 71 atoms): 21 to 283 s each on 16 vCPUs (AMD EPYC).", "r²SCAN+rVV10 single point on a slab in our DFT code, with a search for lower electronic states, 2 runs (64 to 71 atoms): 103 to 149 s each on 16 vCPUs (AMD EPYC).", "optB88-vdW single point on a slab in our DFT code, with a search for lower electronic states, 2 runs (64 to 71 atoms): 43 to 60 s each on 16 vCPUs (AMD EPYC).", "RPBE single point on a slab in our DFT code, with a search for lower electronic states, 2 runs (64 to 71 atoms): 26 to 36 s each on 16 vCPUs (AMD EPYC).", "searches for saddles and their ends with a learned potential, and not DFT (71 atoms): 23 s on one shared H100.", "rev-vdW-DF2 force constants of an adsorbate by finite differences in our DFT code, 2 runs (71 atoms): 216 to 310 s each on 16 vCPUs (AMD EPYC)."]}